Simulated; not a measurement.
{"formula": "KAg11V4O16", "space_group": "Pbca", "property": "an insulator's quasiparticle gap, as photoemission measures it", "method": {"name": "G₀W₀, starting from the crystal as relaxed in r²SCAN", "program": "dft", "settings": {"start": "r²SCAN"}, "as_run": ["G₀W₀ from r²SCAN, by the DFT code, on the structure that r²SCAN relaxed in the DFT code, with the screening's full dependence on frequency and without spin–orbit coupling or phonons."], "by_quantity": ["band gap, least direct gap: G₀W₀ from r²SCAN"], "in_general": "One step of many-body perturbation theory corrects a starting functional's band edges for screened exchange and correlation. Excitons, phonons and spin–orbit coupling, which usually lower absorption edges, are left out. Started from r²SCAN it averaged 0.1 eV above 24 simple solids' measured gaps, and started from HSE06 0.3, scattering by 0.2. Those tests extrapolated the basis, where this calculation takes the DFT code's correction for it, and their errors needn't hold where compact d or f levels form a band edge. The DFT code calculates the quasiparticle levels. Our own scripts extrapolate them in k-points, apply the DFT code's correction for the incomplete basis, interpolate the corrections onto the crystal's denser bands, and for heavy atoms may estimate spin–orbit coupling from its effect in r²SCAN."}, "notes": ["G₀W₀ from r²SCAN, by the DFT code, on the structure that r²SCAN relaxed in the DFT code, with the screening's full dependence on frequency and without spin–orbit coupling or phonons."], "caution": "Some of these results are doubtful; see the notes after them.", "structure": {"cell": {"a": 10.421, "b": 16.594, "c": 10.612}, "sites": [["K", "4a", 0, 0, 0], ["Ag", "4b", 0, 0, 0.5], ["Ag", "8c", 0.0245, 0.1365, 0.276], ["Ag", "8c", 0.0307, 0.6348, 0.7913], ["Ag", "8c", 0.2106, 0.625, 0.9903], ["Ag", "8c", 0.2113, 0.1227, 0.4732], ["Ag", "8c", 0.2459, 0.2441, 0.7611], ["V", "8c", 0, 0.231, 0.9837], ["V", "8c", 0.2401, 0.003, 0.7346], ["O", "8c", 0.0825, 0.6667, 0.4237], ["O", "8c", 0.0804, 0.0005, 0.6851], ["O", "8c", 0.089, 0.2066, 0.5826], ["O", "8c", 0.1042, 0.1786, 0.8884], ["O", "8c", 0.106, 0.714, 0.1145], ["O", "8c", 0.181, 0.0797, 0.1761], ["O", "8c", 0.1869, 0.5876, 0.6762], ["O", "8c", 0.2429, 0.0032, 0.8969]], "relaxed_in": "r²SCAN", "starting_structure": "a measured one from the Crystallography Open Database"}, "values": {"band_gap_by_G₀W₀_from_r²SCAN_in_eV": 2.27, "least_direct_gap_by_G₀W₀_from_r²SCAN_in_eV": 2.27, "excess_of_the_least_direct_gap_over_the_band_gap_by_G₀W₀_from_r²SCAN_in_eV": 0}, "notes_on_the_results": {"notes": ["Band gap by G₀W₀: 2.27 eV, direct, at Γ. Other k-points, in another valley or along a flat band, lie so near an edge in energy that whether the gap is direct is too close to tell. Taken at face value, the valence band is 0.02 eV lower at the zone-boundary point k = (0.5, 0, 0) than at Γ. Here k is in the reciprocal axes of the conventional cell.", "In r²SCAN, G₀W₀'s two edge states lie 1.18 eV apart. With bare exact exchange in place of r²SCAN's exchange and correlation they would lie 9.0 eV apart, so screening takes back 6.7 eV. The quasiparticles' weights Z are 0.74 at the top and 0.77 at the bottom.", "Convergence: 2 k-points, with the screening and the empty bands cut off at 100 eV, give an unconverged 1.93 eV between the final edge states. Extrapolating the mesh, from 1 and 2 points, changes that by −0.01 eV. The DFT code's own correction for the incomplete basis, taken from two further runs on that finer mesh, one without it and one with it and with the program's own choice of bands and screening cutoff, changes those states' separation by +0.35 eV. An edge lies between the mesh's points, where the correction is interpolated. The numerical error is about ±0.25 eV, mostly from the basis. That error's share from the basis isn't measured for this crystal, but is taken as 40% of the correction, and at least 0.25 eV.", "The compact d levels of Ag and V converge very slowly with the basis in GW, so where they form a band edge, the gap rests on the DFT code's correction for that basis, and may be off by a few tenths of an eV. But its accuracy isn't established for V, where the error may be larger. Spin–orbit coupling changes r²SCAN's gap by under 0.02 eV."], "on_the_method": {"caveats": ["The compact d levels of Ag and V converge very slowly with the basis in GW, so where they form a band edge, the gap rests on the DFT code's correction for that basis, and may be off by a few tenths of an eV. But its accuracy isn't established for V, where the error may be larger.", "An edge lies between the mesh's points, where the correction is interpolated. The numerical error is about ±0.25 eV, mostly from the basis. That error's share from the basis isn't measured for this crystal, but is taken as 40% of the correction, and at least 0.25 eV."], "uncertainty_of_the_calculation": {"band gap": "0.25 eV"}}}, "run_times": {"this_calculation": ["G₀W₀@r²SCAN quasiparticle energies with their ground state, 2 runs (128 atoms, 4,899 bands, 100 eV screening cutoff): 2.3 min (1 k-point) and 3.8 min (2 k-points) on 60 vCPUs (AMD EPYC).", "G₀W₀@r²SCAN quasiparticle energies without the basis correction, with their ground state (128 atoms, 2 k-points, 4,899 bands, 100 eV screening cutoff): 2.4 min on 60 vCPUs (Intel Xeon).", "G₀W₀@r²SCAN quasiparticle energies with the basis correction, with their ground state (128 atoms, 2 k-points, 3,165 bands, 101 eV screening cutoff): 5.5 min on 60 vCPUs (Intel Xeon).", "r²SCAN+SOC single point with band energies (128 atoms, 8 k-points, with a search for the band edges over many further k-points): 13 min on 16 vCPUs (Intel Xeon).", "r²SCAN single point with band energies (128 atoms, 8 k-points, bands at 1 k-point): 60 s on 16 vCPUs (Intel Xeon).", "Together these used 18 vCPU-hours."]}}